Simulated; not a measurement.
{"formula": "TmBi2O4Br", "space_group": "P4/mmm", "property": "elastic stiffness", "method": {"name": "r²SCAN, from the stresses under strains of about 1% with the atoms relaxed, at 0 K", "program": "our DFT code", "known_error": "In our tests of r²SCAN on semiconductors and insulators without moments, the bulk modulus was typically 6% from the measured one (167 crystals), and the shear modulus 4%, mostly too high (57)."}, "notes": ["The constants are the independent ones, in Voigt's notation, with x along a and y in the plane of a and b.", "The first three moduli are a polycrystal's, as Hill's means of Reuss's and Voigt's bounds, and they give the sound speeds and the Debye temperature. The hydrostatic bulk modulus is a single crystal's, in the limit of zero pressure. The minimum conductivity is Cahill's estimate of what vibrations alone would carry in the same solid fully disordered, at high temperature, and isn't the crystal's.", "An elastically stable crystal can still have unstable vibrations.", "With 4f held in the core, any softening from those electrons' order or their response to a strain is left out. In our tests on 19 such crystals of trivalent lanthanides, eight of them elements, the bulk modulus was typically 4% from the measured one.", "The values leave out spin–orbit coupling.", "The remaining notes are on the crystal's structure and ground state.", "Tm is calculated as trivalent, with its 4f electrons held in the core, so their moment and levels are left out. Its PAW file is pslibrary's, regenerated with an added f projector that was set by agreement with VASP.", "Tm's empty 4f level may really lie below the conduction band, and narrow the gap.", "The gap in r²SCAN is typically 20 to 30% too narrow, by our tests.", "With spin–orbit coupling a gap in r²SCAN is usually too narrow, so it needn't be nearer the real one than the gap without.", "The ground state's values with spin–orbit coupling are our DFT code's without it, plus the changes that VASP finds in r²SCAN, since our DFT code can't add it with our PAW files that hold 4f electrons in the core."], "caution": "The crystal's structure or ground state is in some doubt; see the notes after the results.", "values": {"bulk_modulus_GPa": 77.3, "shear_modulus_GPa": 43.9, "young_modulus_GPa": 111, "poisson_ratio": 0.26, "elastically_stable": true, "elastic_constants_GPa": {"C11": 179, "C12": 96.9, "C13": 33.5, "C33": 86.5, "C44": 28.6, "C66": 93.7}, "density_g_per_cm3": 8.87, "hydrostatic_bulk_modulus_GPa": 68.7, "bulk_modulus_bounds_GPa": [68.7, 85.9], "shear_modulus_bounds_GPa": [38.9, 49.0], "universal_anisotropy_index": 1.5, "bulk_over_shear_modulus": 1.76, "young_moduli_along_x_y_z_GPa": [124, 124, 78.4], "linear_compressibilities_along_x_y_z_per_TPa": [2.45, 2.45, 9.67], "longitudinal_sound_speed_km_per_s": 3.91, "transverse_sound_speed_km_per_s": 2.22, "mean_sound_speed_km_per_s": 2.47, "debye_temperature_K": 286, "minimum_lattice_thermal_conductivity_W_per_m_K": 0.7}, "structure": {"cell": {"a": 3.848, "c": 9.235}, "sites": [["Tm", "1a", 0, 0, 0], ["Bi", "2h", 0.5, 0.5, 0.2661], ["O", "4i", 0, 0.5, 0.1452], ["Br", "1b", 0, 0, 0.5]], "relaxed_in": "r²SCAN", "starting_structure": "a measured one from the Crystallography Open Database"}, "ground_state": {"method": "r²SCAN", "program": "our DFT code", "energy_above_hull_meV_per_atom": 0, "magnetic_order_without_4f_moments": "none"}, "notes_on_the_results": {"notes": ["The remaining notes are on the crystal's structure and ground state.", "The ground state's band edges weren't searched for again with spin–orbit coupling, so its gap with that may be too wide."]}, "run_times": {"this_property": ["Our DFT code, r²SCAN relaxation in a fixed cell for the elastic constants, 5 runs (8 atoms, 128 k-points): from 9 s (1 step) to 27 s (5 steps) on 4 vCPUs (AMD EPYC), summing to 1.7 min."]}}